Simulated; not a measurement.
{"formula": "FrLi2I3", "space_group": "P-4m2", "property": "refractive index and optical absorption", "method": {"name": "r²SCAN with spin–orbit coupling, by independent particles, with the shift that would give HSE06's gap without the coupling, and without excitons, local fields or phonons", "program": "dft", "known_error": "In our tests it missed 15 measured gaps of compounds of Tl, Pb or Bi by 0.4 eV on average, mostly too low, and eight refractive indices were 4% too high."}, "notes": ["Each transition is smeared by 0.1 eV, which limits how well an onset is placed.", "The onsets rest on HSE06's gap, which is too narrow in such halides, and leave out excitons, which lower a real edge and so take back part of that error. In our tests on five, that gap lay from 1.5 eV under the measured edge of absorption to 0.3 above it.", "The remaining notes are on the crystal's structure and ground state.", "Nearly all the compounds of Fr from which the hull is built are copies of like elements' compounds, so a missing competing phase is likelier than usual.", "The gap of a halide in r²SCAN+rVV10 is typically 25 to 35% too narrow, by our tests.", "With spin–orbit coupling a gap in r²SCAN+rVV10 is usually too narrow, so it needn't be nearer the real one than the gap without."], "structure": {"cell": {"a": 4.573, "c": 10.793}, "sites": [["Fr", "1a", 0, 0, 0], ["Li", "2g", 0, 0.5, 0.3586], ["I", "1d", 0, 0, 0.5], ["I", "2f", 0.5, 0.5, 0.2106]], "relaxed_in": "r²SCAN+rVV10", "starting_structure": "a guess, made by putting other elements into another crystal's structure, with its cell estimated from like compounds, by learned potentials and a fit to DFT's volumes"}, "values": {"refractive_index_at_long_wavelengths": 1.82, "electronic_permittivity": 3.3, "refractive_index_at_589_nm": 1.86, "refractive_index_at_589_nm_by_polarisation": {"across c": 1.87, "along c": 1.86}, "birefringence_at_long_wavelengths": 0.003, "birefringence_at_589_nm": 0.003, "abbe_number": 25, "onset_of_direct_absorption_at_1_per_μm_eV": 4.64, "onset_above_band_gap_eV": 0.05, "onset_of_direct_absorption_at_10_per_μm_eV": 5.5, "direct_absorption_at_589_nm_per_μm": 0, "efficiency_of_an_ideal_solar_cell_0.5_μm_thick_by_direct_absorption_percent": 0.0}, "ground_state": {"method": "r²SCAN+rVV10", "program": "dft", "energy_above_hull_meV_per_atom": 9, "magnetic_order": "none"}, "notes_on_the_results": {"notes": ["Every transition is moved up by 0.32 eV, which without the coupling would make the least direct gap 4.89 eV, as in HSE06. The coupling narrows r²SCAN's least direct gap by 0.30 eV, to 4.27 eV, which the shift makes 4.59 eV. It narrows r²SCAN's band gap by 0.30 eV, and the same change turns the 4.89 eV in HSE06 into 4.59 eV.", "The polarisations' onsets lie close together: their spread, from where one reaches 1 per μm to where all do, is 0.03 eV.", "Up to 12 eV, the mean ε₂, smoothed by 0.1 eV, has a peak of 6.7 at 7.8 eV.", "Without the coupling, by the same functional and shift, absorption would reach 1 per μm at 4.94 eV, which is 0.05 eV above its band gap of 4.89 eV; the spread between polarisations would be 0.09 eV; the index at 589 nm would be 1.88; the Abbe number would be 27.1; a film's efficiency would be 0.0%.", "The remaining notes are on the crystal's structure and ground state.", "The crystal lies 9 meV per atom above another structure of this formula, one built by analogy with a form of CsLi₂I₃, in space group Cmcm."]}, "run_times": {"this_property": ["r²SCAN single point, 2 runs (6 atoms): 9 s (75 k-points) and 18 s (192 k-points) on 4 vCPUs (Intel Xeon).", "r²SCAN single point with band energies, 2 runs (6 atoms, 75 k-points): 14 s (bands at 15 k-points) and 24 s (bands at 40 k-points) on 4 vCPUs (Intel Xeon).", "HSE06 single point with band energies (6 atoms, 32 k-points, bands at 1 k-point): 13 s on 16 vCPUs (Intel Xeon).", "r²SCAN+SOC single point with band energies (6 atoms, 75 k-points, with a search for the band edges over many further k-points): 79 s on 16 vCPUs (Intel Xeon).", "r²SCAN+SOC single point with independent-particle optics (6 atoms, 64 k-points, 8,000-point k-mesh for the optics, 78 empty bands): 26 min on 16 vCPUs (Intel Xeon).", "r²SCAN single point with independent-particle optics (6 atoms, 64 k-points, 8,000-point k-mesh for the optics, 39 empty bands): 3.9 min on 16 vCPUs (Intel Xeon).", "r²SCAN single point with independent-particle optics (6 atoms, 72 k-points, 39 empty bands, k·p interpolation between the k-points): 2.0 min on 4 vCPUs (Intel Xeon).", "Together these used 8.5 vCPU-hours."]}}